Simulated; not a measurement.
{"material": "amorphous SiO₂/largely crystalline HfO₂ with an oxide layer of 50% Lu and 50% Nb", "family": "dipole layers between amorphous silica and largely crystalline hafnia", "design": {"dopant": "Nb", "codopant": "Lu", "share": 50}, "added_cations_1e14_per_cm2": {"Lu": 3.63, "Nb": 3.63}, "method": "Learned potentials made this structure. NEP89 quenched the two films, and PET-MAD relaxed them, and then, with every mass set to 25 u, melted the middle of the stack at 5000 K, held it at 3200 K for 4.5 ps, cooled it to 1400 K in 9 ps and then to 100 K, and relaxed it. r²SCAN at 500 eV (PAW, Γ point, dipole correction) then relaxed it for up to 12 steps, towards 0.12 eV/Å. Atoms tagged 0 stayed where the potentials put them, and those tagged 2 moved as one body. The undoped stacks' and crystalline oxides' values were calculated beforehand in the DFT code, with the same PAW files. A threshold shift is the vacuum step of a blank, which is the same stack with a layer of HfO₂, less this stack's.", "check_against_measurements": "This method missed its check: for six elements, differences between mean shifts were 0.32 V off, where 0.25 was allowed and predicting no change gives 0.44. That supports a large change's direction, and not its size. The other quantities are unchecked. No measured shift was compared for Lu. No measured shift was compared for Nb.", "limits": "There is no silicon channel, gate metal or fixed charge, and the layer was put at the interface by hand. The potentials have no explicit long-range electrostatics. PET-MAD's energies favour large dipoles more than r²SCAN's do, so it probably exaggerates differences between layers. The slab's free faces can set its gap. The melt's height is fixed by an assumed volume for each oxide, which the added thickness mostly repeats.", "note": "This is one small glass. Its step scatters from glass to glass by 0.6 to 1.2 V, depending on the layer, so only the mean of many is a prediction. A state's shares are as the DFT code divides it among the atoms, and another division would give other shares.", "zero_of_the_shifts": "The blank only adds HfO₂ to HfO₂, which should shift nothing, yet its vacuum step lies 0.26 ± 0.05 V from that of the stack with no layer, for an unknown cause. So the zero of these shifts is unsure by about that much, and those from the blank were mostly more negative than the measured ones.", "threshold_shift_of_all_cells_V": {"mean": 0.104, "standard_error": 0.074, "cells": 128, "mean_from_the_stack_with_no_layer": 0.369}, "r2SCAN": {"vacuum_step_hafnia_less_silica_eV": -1.619, "slab_gap_eV": 3.229, "highest_filled_state_shares": {"Si": 0.0, "O": 0.83, "Hf": 0.03, "Lu": 0.13, "Nb": 0.01}, "lowest_empty_state_shares": {"Si": 0.0, "O": 0.3, "Hf": 0.05, "Lu": 0.0, "Nb": 0.64}, "threshold_shift_V": -0.298, "largest_force_left_eV_per_angstrom": 0.069, "dopants": {"Lu": {"effective_coordination_number": 5.87, "oxygen_bond_angstrom": 2.225, "share_of_its_oxygens_on_Si": 0.05, "share_of_its_oxygens_on_Hf": 0.71}, "Nb": {"effective_coordination_number": 5.22, "oxygen_bond_angstrom": 1.959, "share_of_its_oxygens_on_Si": 0.14, "share_of_its_oxygens_on_Hf": 0.57}}, "Si_O_Si_bridges": 47, "oxygens_on_one_Si": 2, "O_O_bonds": 0}, "structure_from_the_learned_potentials": {"cell_angstrom": [10.5, 10.5, 29.0], "elements": "Si Si O O Si O Si O O O O O Si O O O Si O O O O Si O O Si O O O O O Si O O O O O O Si O O Si O O O Si O O O O O O Si O Si O O O Si O Si Si O Si Si Si Si Si O Si O Si O O O O Hf O Hf O O Hf O O Hf Hf Hf O Hf Hf O Hf O O O O O O O O Hf Hf O O O Hf Hf O Hf O O O O O Hf O O Hf Hf O O O Hf O O O O O Hf O O O Hf Hf O O O O Hf Hf Hf O O O O Lu Nb O O Nb O O Lu O O O O Nb O O O Lu O O O Nb O O Lu", "tags": "111011001010100101001111001110011000111011100111001000000111101000000110222122221111121121111222212122212212221121122211112111211122212211212121111111111111111111111111", "positions_angstrom": [[9.754, 7.48, 11.474], [9.852, 4.606, 11.116], [9.518, 7.608, 9.853], [8.092, 8.083, 7.57], [0.202, 2.84, 8.895], [8.326, 7.742, 12.214], [3.524, 4.917, 7.595], [3.116, 3.634, 6.651], [1.963, 9.614, 10.629], [4.098, 6.416, 5.103], [4.126, 3.256, 11.189], [0.769, 2.7, 5.674], [1.763, 9.109, 12.229], [2.774, 8.664, 6.073], [2.64, 6.227, 7.236], [7.667, 1.412, 9.488], [5.498, 5.743, 5.736], [0.161, 4.247, 9.743], [1.29, 6.825, 5.148], [4.812, 10.078, 5.667], [4.172, 8.428, 10.074], [4.381, 4.658, 10.404], [10.36, 5.99, 11.735], [3.854, 0.596, 10.586], [6.309, 0.128, 5.862], [5.06, 5.32, 7.242], [5.584, 8.027, 12.263], [4.157, 5.976, 11.288], [3.358, 4.638, 9.158], [6.863, 2.955, 7.305], [2.055, 2.389, 6.63], [5.199, 2.097, 9.067], [2.936, 7.977, 12.377], [10.346, 6.828, 7.489], [1.585, 2.335, 8.189], [8.13, 5.674, 8.583], [9.339, 2.004, 14.647], [7.369, 0.754, 10.952], [6.059, 1.497, 11.543], [6.619, 6.899, 5.679], [10.063, 1.758, 11.63], [10.369, 1.748, 10.039], [6.804, 7.016, 10.28], [3.594, 10.123, 8.102], [2.75, 7.057, 5.842], [8.242, 4.72, 10.944], [5.909, 4.625, 9.857], [7.141, 9.656, 10.848], [6.418, 1.572, 5.102], [9.166, 7.465, 5.248], [8.599, 1.142, 11.887], [3.431, 10.082, 6.496], [10.021, 4.987, 5.737], [7.791, 7.989, 5.962], [2.642, 0.963, 6.132], [6.151, 4.342, 5.128], [6.517, 0.387, 7.447], [4.208, 7.584, 11.491], [0.274, 8.503, 12.113], [3.348, 9.81, 9.746], [4.784, 1.884, 10.625], [9.66, 3.036, 7.657], [7.243, 5.497, 9.923], [9.029, 7.041, 8.409], [10.364, 6.546, 5.878], [6.956, 3.012, 5.672], [6.589, 1.735, 8.332], [8.534, 3.008, 5.275], [9.867, 3.431, 6.083], [10.137, 3.362, 12.168], [6.971, 8.151, 11.433], [7.341, 9.453, 5.409], [5.994, 7.414, 23.892], [8.387, 9.163, 21.884], [3.187, 0.413, 23.839], [2.899, 2.146, 19.747], [5.665, 2.164, 22.081], [9.804, 0.41, 22.37], [5.994, 0.414, 23.892], [3.137, 9.165, 21.882], [5.588, 3.932, 18.331], [9.178, 2.464, 18.354], [1.732, 3.869, 19.968], [0.163, 0.415, 18.302], [0.171, 3.913, 18.57], [7.138, 9.163, 23.469], [9.512, 7.344, 20.247], [7.896, 2.004, 19.816], [4.552, 7.414, 22.365], [4.24, 0.374, 19.99], [8.212, 5.422, 16.344], [9.304, 8.786, 18.17], [1.8, 7.377, 19.895], [5.665, 5.663, 22.08], [3.136, 2.165, 21.882], [0.745, 0.41, 23.895], [3.136, 5.667, 21.883], [4.052, 2.467, 18.091], [8.435, 3.915, 23.844], [8.124, 5.692, 19.827], [1.89, 5.661, 23.47], [5.994, 3.915, 23.893], [0.415, 9.162, 22.082], [1.326, 2.179, 18.088], [7.139, 5.663, 23.47], [1.89, 2.162, 23.47], [6.741, 5.916, 18.196], [7.139, 2.163, 23.47], [0.744, 3.912, 23.898], [3.185, 3.914, 23.838], [4.312, 7.41, 20.272], [6.887, 7.428, 20.143], [8.386, 2.165, 21.885], [2.83, 9.259, 19.771], [8.716, 4.722, 14.498], [3.186, 7.414, 23.841], [9.802, 7.411, 22.37], [4.553, 3.915, 22.366], [0.841, 7.389, 16.478], [9.564, 4.131, 20.268], [9.36, 5.717, 18.167], [2.876, 5.574, 19.766], [0.414, 5.662, 22.083], [6.99, 3.92, 19.833], [4.305, 5.762, 18.306], [4.081, 8.753, 18.142], [0.414, 2.162, 22.085], [0.321, 7.39, 18.45], [4.296, 3.932, 20.212], [9.223, 0.439, 16.977], [0.746, 7.412, 23.895], [1.891, 9.16, 23.469], [9.802, 3.911, 22.371], [9.465, 9.767, 14.58], [8.435, 7.414, 23.844], [8.436, 0.412, 23.842], [7.758, 7.173, 15.849], [8.084, 9.113, 19.769], [4.554, 0.415, 22.367], [5.397, 0.245, 17.869], [5.664, 9.164, 22.079], [1.493, 5.549, 18.103], [8.386, 5.666, 21.885], [2.98, 4.23, 16.233], [2.525, 9.061, 16.174], [10.359, 3.779, 14.589], [1.113, 5.264, 14.422], [1.314, 2.452, 14.656], [0.246, 0.52, 14.44], [0.566, 0.923, 12.51], [6.638, 0.291, 16.262], [2.649, 2.102, 16.333], [3.856, 0.293, 16.568], [10.192, 4.059, 16.464], [6.586, 8.888, 18.086], [3.313, 7.1, 15.607], [2.077, 5.826, 15.968], [6.937, 0.235, 19.863], [1.828, 9.758, 13.763], [1.192, 0.305, 16.134], [7.938, 1.994, 16.414], [9.487, 0.359, 20.075], [1.41, 9.235, 18.204], [1.715, 0.473, 19.951], [5.477, 7.366, 18.734], [6.828, 3.959, 16.604], [6.499, 2.015, 18.233], [8.158, 9.184, 16.239]]}, "structure_after_r2SCAN": {"cell_angstrom": [10.5, 10.5, 29.0], "elements": "Si Si O O Si O Si O O O O O Si O O O Si O O O O Si O O Si O O O O O Si O O O O O O Si O O Si O O O Si O O O O O O Si O Si O O O Si O Si Si O Si Si Si Si Si O Si O Si O O O O Hf O Hf O O Hf O O Hf Hf Hf O Hf Hf O Hf O O O O O O O O Hf Hf O O O Hf Hf O Hf O O O O O Hf O O Hf Hf O O O Hf O O O O O Hf O O O Hf Hf O O O O Hf Hf Hf O O O O Lu Nb O O Nb O O Lu O O O O Nb O O O Lu O O O Nb O O Lu", "tags": "111011001010100101001111001110011000111011100111001000000111101000000110222122221111121121111222212122212212221121122211112111211122212211212121111111111111111111111111", "positions_angstrom": [[9.808, 7.47, 11.452], [9.916, 4.597, 11.045], [9.523, 7.614, 9.842], [8.092, 8.083, 7.57], [0.206, 2.832, 8.872], [8.387, 7.724, 12.212], [3.524, 4.917, 7.595], [3.116, 3.634, 6.651], [2.01, 9.575, 10.526], [4.098, 6.416, 5.103], [4.159, 3.22, 11.195], [0.769, 2.7, 5.674], [1.841, 9.089, 12.121], [2.774, 8.664, 6.073], [2.64, 6.227, 7.236], [7.679, 1.412, 9.475], [5.498, 5.743, 5.736], [0.204, 4.262, 9.666], [1.29, 6.825, 5.148], [4.812, 10.078, 5.667], [4.263, 8.4, 10.022], [4.428, 4.616, 10.396], [10.417, 5.976, 11.674], [3.928, 0.526, 10.614], [6.309, 0.128, 5.862], [5.06, 5.32, 7.242], [5.629, 8.043, 12.251], [4.26, 5.941, 11.279], [3.391, 4.626, 9.16], [6.863, 2.955, 7.305], [2.055, 2.389, 6.63], [5.2, 2.071, 9.076], [2.969, 7.911, 12.264], [10.346, 6.828, 7.489], [1.585, 2.335, 8.189], [8.13, 5.674, 8.583], [9.686, 2.083, 14.31], [7.424, 0.75, 10.941], [6.11, 1.481, 11.548], [6.619, 6.899, 5.679], [10.146, 1.711, 11.587], [10.364, 1.721, 9.985], [6.84, 6.971, 10.319], [3.594, 10.123, 8.102], [2.75, 7.057, 5.842], [8.303, 4.666, 10.922], [5.958, 4.565, 9.855], [7.211, 9.645, 10.846], [6.418, 1.572, 5.102], [9.166, 7.465, 5.248], [8.659, 1.159, 11.866], [3.431, 10.082, 6.496], [10.021, 4.987, 5.737], [7.791, 7.989, 5.962], [2.642, 0.963, 6.132], [6.151, 4.342, 5.128], [6.517, 0.387, 7.447], [4.286, 7.553, 11.439], [0.359, 8.478, 12.045], [3.418, 9.775, 9.717], [4.818, 1.844, 10.64], [9.66, 3.036, 7.657], [7.277, 5.458, 9.933], [9.029, 7.041, 8.409], [10.364, 6.546, 5.878], [6.956, 3.012, 5.672], [6.589, 1.735, 8.332], [8.534, 3.008, 5.275], [9.867, 3.431, 6.083], [10.317, 3.339, 12.042], [7.03, 8.141, 11.434], [7.341, 9.453, 5.409], [6.513, 7.417, 23.494], [8.905, 9.166, 21.487], [3.705, 0.416, 23.441], [3.393, 2.166, 19.345], [6.184, 2.167, 21.683], [10.322, 0.413, 21.972], [6.512, 0.417, 23.494], [3.656, 9.168, 21.484], [6.078, 3.932, 17.972], [9.675, 2.412, 17.936], [2.235, 3.882, 19.584], [0.702, 0.401, 17.88], [0.677, 3.91, 18.166], [7.656, 9.166, 23.071], [10.028, 7.372, 19.838], [8.413, 2.019, 19.436], [5.071, 7.417, 21.967], [4.752, 0.382, 19.589], [8.671, 5.435, 15.984], [9.852, 8.914, 17.772], [2.317, 7.373, 19.509], [6.184, 5.666, 21.682], [3.655, 2.168, 21.485], [1.263, 0.413, 23.497], [3.655, 5.67, 21.485], [4.538, 2.473, 17.692], [8.953, 3.918, 23.446], [8.634, 5.692, 19.44], [2.408, 5.664, 23.072], [6.512, 3.918, 23.496], [0.933, 9.165, 21.684], [1.831, 2.211, 17.706], [7.658, 5.666, 23.072], [2.408, 2.164, 23.072], [7.246, 5.911, 17.84], [7.657, 2.166, 23.072], [1.263, 3.915, 23.5], [3.703, 3.916, 23.44], [4.827, 7.41, 19.888], [7.404, 7.429, 19.777], [8.905, 2.168, 21.488], [3.347, 9.254, 19.372], [9.166, 4.769, 14.168], [3.705, 7.417, 23.443], [10.32, 7.414, 21.972], [5.072, 3.918, 21.968], [1.341, 7.395, 16.09], [10.062, 4.104, 19.859], [9.859, 5.75, 17.789], [3.381, 5.579, 19.369], [0.933, 5.665, 21.685], [7.5, 3.931, 19.454], [4.807, 5.781, 17.919], [4.62, 8.755, 17.774], [0.932, 2.165, 21.687], [0.839, 7.402, 18.066], [4.803, 3.93, 19.816], [9.887, 0.512, 16.324], [1.264, 7.414, 23.497], [2.409, 9.163, 23.071], [10.32, 3.914, 21.973], [9.799, 9.652, 14.186], [8.954, 7.417, 23.447], [8.954, 0.415, 23.445], [8.188, 7.187, 15.534], [8.608, 9.136, 19.396], [5.072, 0.418, 21.969], [5.868, 0.237, 17.516], [6.183, 9.167, 21.681], [1.992, 5.559, 17.722], [8.905, 5.669, 21.487], [3.46, 4.232, 15.837], [3.007, 9.056, 15.719], [10.825, 3.817, 14.22], [1.598, 5.262, 14.027], [1.686, 2.451, 14.365], [0.46, 0.511, 14.389], [0.69, 0.856, 12.394], [7.16, 0.297, 15.954], [3.162, 2.091, 15.93], [4.385, 0.272, 16.162], [10.674, 4.118, 16.104], [7.112, 8.896, 17.748], [3.818, 7.073, 15.203], [2.566, 5.824, 15.574], [7.465, 0.245, 19.523], [2.062, 9.761, 13.624], [1.74, 0.316, 15.896], [8.376, 2.036, 16.055], [10.008, 0.369, 19.684], [1.939, 9.208, 17.833], [2.226, 0.481, 19.52], [6.004, 7.369, 18.373], [7.29, 3.968, 16.245], [6.973, 2.015, 17.905], [8.612, 9.181, 15.897]]}, "run_times": ["melt and quench of 2 cells with the learned potential PET-MAD, 64 runs (168 atoms): 2,389 to 7,216 s each on 4 vCPUs (AMD EPYC, Intel Xeon).", "r²SCAN relaxation, 128 runs (168 atoms): 129 to 948 s each on 16 vCPUs (AMD EPYC, Intel Xeon).", "HSE06 single point, 4 runs (168 atoms): 418 to 875 s each on 16 vCPUs (AMD EPYC, Intel Xeon)."]}